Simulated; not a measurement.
{"formula": "YPt2", "space_group": "Fd-3m", "property": "relaxed structure and formation energy", "method": {"name": "r²SCAN", "program": "our DFT code", "known_error": "On alloys and other crystals with few anions or none in our tests, it missed measured formation enthalpies by 0.05 eV per atom and volumes by 1.5% on average."}, "notes": ["A learned potential took the relaxation's first steps, and DFT finished it. No distortion of lower symmetry was looked for, except any that an order of spins or orbitals brings, so the crystal may be unstable against one.", "The values with spin–orbit coupling rest on a further run, with no atom moved. All the others leave it out. In our tests on six compounds, our DFT code and VASP differed by 0.01 eV per atom on average in the coupling's effect on the formation energy.", "The hull is built from a list of measured and predicted phases of these elements, in the same method. Most of those were relaxed by a learned potential and then loosely by DFT, which in a few left the potential's cell as it was.", "In our tests the cohesive energies of 22 transition metals missed by 0.4 eV per atom on average, and a compound carries its elements' errors in proportion.", "The states at the Fermi level are averaged over about 0.1 eV.", "The formation energy is relative to hcp Y (ferromagnetic in r²SCAN, unlike the real metal; the moments lower it by about 40 meV per atom) and fcc Pt.", "A real form can lie above another if it is made at high pressure or temperature. DFT can also misrank two forms, as r²SCAN puts rutile above anatase, and hcp Co above bcc."], "values": {"formation_energy_eV_per_atom": -1.171, "energy_above_hull_meV_per_atom": 45, "cohesive_energy_eV_per_atom": 6.33, "band_gap_eV": 0.0, "states_at_fermi_level_per_eV_per_atom": 0.45, "unenhanced_sommerfeld_coefficient_mJ_per_K2_per_mol_of_atoms": 1.07, "density_g_per_cm3": 14.23, "volume_Å3_per_atom": 18.63, "magnetic_order": "none", "formation_energy_with_spin_orbit_eV_per_atom": -1.157, "band_gap_with_spin_orbit_eV": 0.0, "states_at_fermi_level_with_spin_orbit_per_eV_per_atom": 0.37, "dimensions_of_bonding": 3, "is_polar": false, "nearest_neighbours_Å": {"Pt–Pt": 2.7, "Y–Pt": 3.17}, "neighbours": {"Y": "12 Pt at 3.17 Å and 4 Y at 3.31 Å", "Pt": "6 Pt at 2.70 Å and 6 Y at 3.17 Å [icosahedron]"}, "lowest_mixture_of_other_formulas": [{"formula": "Y3Pt5", "space_group": "Cmcm", "share_of_atoms": 0.667, "formation_energy_eV_per_atom": -1.242, "structure_is_from": "Alexandria"}, {"formula": "YPt3", "space_group": "Pm-3m", "share_of_atoms": 0.333, "formation_energy_eV_per_atom": -1.057, "structure_is_from": "the Materials Project"}], "energy_above_that_mixture_meV_per_atom": 9}, "measured": ["Measured at an unlisted temperature: a = 7.590 Å (Compton and Matthias, Acta Crystallographica 12, 651, 1959; COD 2310882). The relaxed volume is 2.3% larger.", "Measured: band gap 0 eV (C15, a metal, no gap).", "Measured: volume 18.22 Å³/atom (diffraction).", "Measured: volume 18.34 Å³/atom (diffraction)."], "structure": {"origin_choice": 2, "cell": {"a": 7.647}, "sites": [["Y", "8a", 0.125, 0.125, 0.125], ["Pt", "16d", 0.5, 0.5, 0.5]], "relaxed_in": "r²SCAN", "before_relaxation": {"source": "a measured one from the Crystallography Open Database", "space_group": "Fd-3m", "origin_choice": 2, "cell": {"a": 7.59}, "sites": [["Y", "8a", 0.125, 0.125, 0.125], ["Pt", "16d", 0.5, 0.5, 0.5]]}}, "notes_on_the_results": {"notes": ["The crystal lies 45 meV per atom above another structure of this formula, one from our own calculations in space group Cmcm. That structure has a formation energy of −1.216 eV per atom and 19.2 Å³ per atom, and is listed with 6 atoms in its primitive cell. On its own mesh of k-points, that structure's gap is zero in r²SCAN.", "The relaxed crystal is itself among the listed phases, one from the Materials Project, and the Materials Project or the COD lists a sample in its space group.", "No lower state came from starting with parallel or opposed spins."]}, "run_times": {"relaxation_and_ground_state": ["Our DFT code, r²SCAN single point, 10 runs: from 2 s (6 atoms, 432 k-points, light settings) to 2.0 min (12 atoms, 216 k-points, spin-polarised, light settings) on 4 vCPUs, summing to 3.3 min.", "Our DFT code, r²SCAN single point, 2 runs (12 atoms, 256 k-points, spin-polarised, light settings): 8 to 9 s each on 16 vCPUs (AMD EPYC).", "Our DFT code, r²SCAN relaxation (6 atoms, 7×7×7 k-mesh, 4 steps): 8 s on 4 vCPUs (AMD EPYC 9R45).", "Our DFT code, r²SCAN single point with band energies (6 atoms, 432 k-points, bands at 72 k-points): 13 s on 4 vCPUs (Intel Xeon Platinum 8488C).", "Our DFT code, r²SCAN single point with density of states (6 atoms, 6×6×6 k-mesh, 12×12×12 k-mesh for the density of states): 4 s on 4 vCPUs (AMD EPYC).", "Our DFT code, r²SCAN+SOC single point with density of states (6 atoms, 6×6×6 k-mesh, 12×12×12 k-mesh for the density of states): 13 s on 16 vCPUs (AMD EPYC).", "Together these used 23 vCPU-minutes."]}}